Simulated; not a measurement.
{"formula": "RbBe2F5", "space_group": "C2", "property": "phonon spectrum", "method": {"name": "harmonic phonons by finite displacements in r²SCAN", "program": "The DFT code for the forces and phonopy 4.13 for the dynamical matrices, with our own scripts for the force constants, their interpolation and the sums", "known_error": "In our tests of r²SCAN on insulators without moments, the highest optical frequency at Γ, without any longitudinal shift, was typically 1.3% from the measured one (91 crystals) and the entropy at 298 K 1.2% (62), with nine in ten within about 6 and 4%, but one soft polar mode was 30% too low. Those tests had phonopy's usual interpolation, and not this one, which hasn't been tested against measurement. It's least sure for the softest sound waves, which it can make too stiff or too soft, and so for the displacements, above all in layers, chains or molecules."}, "notes": ["The force constants are from frozen waves at 6 distinct wavevectors, on a superlattice that is at least 8 Å across.", "The LO–TO splitting is from Born charges and ε∞ found by perturbation theory with r²SCAN.", "The optical frequencies at Γ are without the shift of the longitudinal modes.", "On a superlattice under 10 Å across the displacements may be off by 5% or more, since it has few of the long waves on which they rest.", "The sums over the modes are given whether or not the crystal survives to each temperature, and leave out anharmonicity and thermal expansion.", "An instability between the calculated wavevectors could be missed, as could a weak one to a uniform strain.", "The Debye temperature is that of a Debye spectrum with the same mean frequency, and can lie far from the usual one, which rests on the sound waves.", "Wavevectors q are in the reciprocal axes of the conventional cell.", "The remaining notes are on the crystal's structure and ground state.", "The gap of a halide in r²SCAN is typically 25 to 35% too narrow, by our tests."], "structure": {"cell": {"a": 8.184, "b": 4.474, "c": 6.157, "beta": 94.76}, "sites": [["Rb", "2a", 0, 0, 0], ["Be", "4c", 0.1657, 0.5839, 0.5885], ["F", "2b", 0, 0.7378, 0.5], ["F", "4c", 0.1622, 0.4804, 0.8179], ["F", "4c", 0.1967, 0.3265, 0.4248]], "relaxed_in": "r²SCAN", "starting_structure": "a calculated one from the Materials Project"}, "values": {"has_imaginary_modes": false, "highest_frequency_cm-1": 1050, "optical_frequencies_at_gamma_cm-1": [58, 77, 87, 109, 111, 185, 220, 225, 274, 337, 389, 389, 424, 441, 643, 691, 713, 774, 784, 938, 969], "highest_longitudinal_frequency_at_gamma_cm-1": 1050, "frequencies_at_zone_boundary_cm-1": {"q = (1/2, 1/2, 1/2)": [29, 46, 81, 91, 98, 107, 125, 177, 193, 217, 246, 273, 299, 328, 391, 407, 511, 583, 693, 790, 795, 847, 951, 960], "q = (1, 0, 1/2)": [39, 53, 60, 78, 91, 98, 127, 179, 207, 239, 254, 308, 312, 321, 361, 382, 496, 586, 707, 774, 819, 854, 961, 961], "q = (0, 0, 1/2)": [45, 47, 64, 68, 76, 88, 105, 106, 181, 217, 225, 275, 339, 390, 391, 424, 441, 643, 691, 713, 773, 785, 971, 1049], "q = (1/2, 1/2, 0)": [49, 69, 79, 83, 91, 101, 122, 182, 192, 221, 248, 271, 297, 328, 389, 407, 512, 585, 693, 795, 798, 858, 942, 956], "q = (1, 0, 0)": [51, 53, 69, 87, 88, 102, 113, 184, 210, 228, 253, 311, 312, 321, 361, 382, 495, 588, 707, 783, 818, 868, 948, 953]}, "dispersion_cm-1": {"(ζ, 0, 0)": {"ζ = 0": [0, 0, 0, 58, 79, 87, 109, 131, 185, 223, 225, 275, 337, 389, 394, 436, 441, 644, 713, 774, 774, 842, 938, 969], "ζ = 1/4*": [25, 29, 45, 56, 84, 98, 110, 127, 186, 222, 230, 276, 337, 376, 394, 430, 448, 635, 713, 771, 787, 845, 938, 968], "ζ = 1/2*": [44, 53, 57, 73, 79, 110, 115, 142, 188, 222, 242, 279, 334, 358, 381, 412, 468, 616, 710, 776, 803, 855, 940, 963], "ζ = 3/4*": [51, 58, 66, 74, 95, 102, 112, 176, 199, 223, 251, 291, 324, 340, 366, 391, 487, 597, 708, 781, 814, 864, 944, 957], "ζ = 1": [51, 53, 69, 87, 88, 102, 113, 184, 210, 228, 253, 311, 312, 321, 361, 382, 495, 588, 707, 783, 818, 868, 948, 953]}, "(0, ζ, 0)": {"ζ = 0": [0, 0, 0, 60, 77, 87, 111, 129, 186, 220, 228, 274, 341, 389, 390, 424, 455, 643, 691, 759, 784, 848, 938, 984], "ζ = 1/4*": [32, 53, 64, 77, 99, 100, 112, 119, 190, 225, 228, 263, 326, 366, 383, 427, 479, 621, 691, 768, 798, 849, 937, 975], "ζ = 1/2*": [46, 55, 84, 90, 99, 104, 144, 157, 204, 214, 250, 252, 295, 351, 373, 414, 522, 572, 699, 791, 807, 853, 939, 957], "ζ = 3/4*": [45, 62, 72, 86, 101, 105, 140, 170, 210, 213, 262, 274, 299, 348, 363, 391, 519, 566, 710, 792, 814, 861, 946, 947], "ζ = 1": [51, 53, 69, 87, 88, 102, 113, 184, 210, 228, 253, 311, 312, 321, 361, 382, 495, 588, 707, 783, 818, 868, 948, 953]}, "(0, 0, ζ)": {"ζ = 0": [0, 0, 0, 58, 77, 109, 110, 121, 185, 221, 225, 274, 337, 389, 391, 424, 441, 643, 691, 713, 774, 786, 969, 1050], "ζ = 1/8*": [16, 18, 21, 58, 77, 108, 110, 119, 184, 220, 225, 274, 338, 389, 391, 424, 441, 643, 691, 713, 773, 786, 970, 1050], "ζ = 1/4*": [30, 35, 40, 59, 76, 104, 109, 113, 183, 218, 225, 274, 338, 390, 391, 424, 441, 643, 691, 713, 773, 786, 970, 1049], "ζ = 3/8*": [40, 47, 54, 66, 74, 97, 106, 107, 181, 217, 225, 275, 339, 390, 391, 424, 441, 643, 691, 713, 773, 785, 971, 1049], "ζ = 1/2": [45, 47, 64, 68, 76, 88, 105, 106, 181, 217, 225, 275, 339, 390, 391, 424, 441, 643, 691, 713, 773, 785, 971, 1049]}}, "density_of_states": {"bin_width_cm-1": 100, "percent_of_modes": [21, 16, 14, 12, 6, 4, 4, 8, 6, 8, 0]}, "mean_frequency_cm-1": 385, "mean_frequency_by_element_cm-1": {"Rb": 75, "Be": 719, "F": 313}, "debye_temperature_of_the_mean_frequency_K": 738, "widest_gap_cm-1": 69, "branch_groups": [{"branches": 17, "range_cm-1": [0, 540], "kinetic_energy_percent": {"F": 75, "Rb": 18}}, {"branches": 1, "range_cm-1": [548, 644], "kinetic_energy_percent": {"F": 89, "Be": 11}}, {"branches": 4, "range_cm-1": [690, 868], "kinetic_energy_percent": {"Be": 75, "F": 25}}, {"branches": 2, "range_cm-1": [937, 1050], "kinetic_energy_percent": {"Be": 79, "F": 21}}], "zero_point_energy_meV_per_atom": 71.6, "vibrational_free_energy_meV_per_atom": {"50 K": 71, "100 K": 68, "200 K": 55, "298 K": 34, "600 K": -63, "1000 K": -247}, "vibrational_entropy_J_per_K_mol_atoms": {"50 K": 3.2, "100 K": 8.3, "200 K": 16.8, "298 K": 23.4, "600 K": 37.8, "1000 K": 49.8}, "isochoric_heat_capacity_J_per_K_mol_atoms": {"50 K": 5.2, "100 K": 9.6, "200 K": 15.0, "298 K": 18.2, "600 K": 22.5, "1000 K": 24.0}, "isochoric_specific_heat_at_298_K_J_per_g_K": 0.735, "mean_on_site_force_constant_N_per_m": {"Rb": 34, "Be": 310, "F": 164}, "rms_displacement_along_one_axis_at_298_K_Å": {"Rb": 0.15, "Be": 0.121, "F": 0.152}, "rms_displacement_along_one_axis_at_0_K_Å": {"Rb": 0.055, "Be": 0.065, "F": 0.071}, "rms_displacement_by_axis_at_298_K_Å": {"Rb": {"a": 0.138, "b": 0.14, "c": 0.17}, "Be": {"a": 0.109, "b": 0.116, "c": 0.137}, "F": {"a": 0.14, "b": 0.149, "c": 0.166}}}, "ground_state": {"method": "r²SCAN", "program": "dft", "energy_above_hull_meV_per_atom": 0, "magnetic_order": "none"}, "notes_on_the_results": {"notes": ["For the interpolation, each force constant, apart from the dipoles' part, which is summed by Ewald's method, is shared among its pair's periodic images, with weights that fall as the seventh power of their distance, and the shares are then adjusted to meet Born and Huang's conditions of rotational invariance and zero stress. That leaves the modes at the superlattice's own wavevectors as they were calculated.", "The zone's boundary is listed only where a wave doubles the cell. The softest mode there has 50% of its kinetic energy on Rb and 45% on F.", "The dispersion's lines are in the reciprocal axes of the conventional cell, and run from Γ up to the wave that doubles the primitive cell. A point with * is interpolated, which is least sure for the lowest branches, and can make a real mode imaginary, or an imaginary one real. At ζ = 0 the longitudinal modes have their shift for that direction. On a superlattice under 10 Å across, a low mode with * can be off by half or more, as one was in our test of HfVGe.", "The remaining notes are on the crystal's structure and ground state.", "The crystal's relaxation began in space group P1 with 8 atoms in the primitive cell, and ended within 0.03 Å of the higher symmetry of space group C2."]}, "run_times": {"this_property": ["r²SCAN single point, 114 runs: from 7 s (8 atoms, 128 k-points) to 25 s (16 atoms, 64 k-points) on 4 vCPUs, summing to 30 min.", "r²SCAN DFPT permittivity and Born charges with their ground state (8 atoms, 90 k-points, further k-points of its own for the field's response): 8 s on 16 vCPUs (AMD EPYC).", "phonopy, phonon spectrum and thermal properties from given force constants (8 atoms): 4 s on 4 vCPUs (AMD EPYC).", "phonopy, phonon spectrum and thermal properties from given force constants (8 atoms): 25 s on 1 vCPU (Intel Xeon).", "phonopy, phonon density of states from given force constants (8 atoms): 11 s on 1 vCPU (Intel Xeon).", "phonopy, phonon dispersion from given force constants (8 atoms): 1 s on 1 vCPU (Intel Xeon).", "Together these used 2.1 vCPU-hours."]}}